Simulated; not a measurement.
{"formula": "ErVO4", "space_group": "I4_1/amd", "property": "large polarons", "method": {"name": "r²SCAN, by Fröhlich's model and Feynman's solution of it, from the band masses, the Born charges and the vibrations at Γ", "program": "our DFT code", "known_error": "In our tests on six simple semiconductors and halides, the electrons' coupling lay within 20% of the value that follows from measurements in five (listed by Devreese, arXiv:cond-mat/0004497) and was half of it in CuCl (whose measured phonon we took from memory), and holes, edges of d or f bands and compounds of Pb, Bi or Po weren't tested; none of those tests used our PAW files with 4f in the core."}, "notes": ["With 4f held in the core, the band edges are those of the other electrons, and the real crystal may have a 4f level between them.", "Masses are in electron masses, at the polar phonons' energy from each band edge, and α is the Fröhlich coupling. The model leaves out short-range forces, which can trap a carrier whatever its α.", "The remaining notes are on the crystal's structure and ground state.", "Er is calculated as trivalent, with its 4f electrons held in the core, so their moment and levels are left out. Its PAW file is pslibrary's, regenerated with an added f projector that was set by agreement with VASP.", "The gap in r²SCAN is usually too narrow, but the 4f levels that are left out, above all Pr's and Tb's, can really lie inside a wide gap, and make the real one narrower still."], "caution": "Some of these results are doubtful; see the notes after them.", "structure": {"origin_choice": 2, "cell": {"a": 7.06, "c": 6.233}, "sites": [["Er", "4a", 0, 0.75, 0.125], ["V", "4b", 0, 0.25, 0.375], ["O", "16h", 0, 0.0646, 0.1996]], "relaxed_in": "r²SCAN", "starting_structure": "a measured one from the Crystallography Open Database"}, "values": {"electron_frohlich_coupling": 2.71, "electron_polaron_binding_meV": 173, "electron_polaron_mass_m_e": 2.1, "hole_frohlich_coupling": 5.6, "hole_polaron_binding_meV": null, "hole_polaron_mass_m_e": null, "mean_longitudinal_polar_phonon_meV": 62}, "ground_state": {"method": "r²SCAN", "program": "our DFT code", "energy_above_hull_meV_per_atom": 0, "magnetic_order_without_4f_moments": "none"}, "notes_on_the_results": {"notes": ["ε∞ is 4.01 and ε₀ is 11.1, and 1/ε∞ − 1/ε₀, as a mean over directions, is 0.158. The longitudinal polar modes that screen most lie between 30 and 120 meV. One mean stands for them only roughly.", "Electrons, at Γ: the conductivity mass is 1.2, and α uses ⟨√m⟩² = 1.2. Summed over the polar modes, α is 2.71, and with a mean phonon of 62 meV the length √(ħ/2mω) is 7.2 Å. The polaron is bound by 173 meV, and its mass is 2.1.", "Holes, at Γ: the conductivity mass is 4.4, and α uses ⟨√m⟩² = 5.2. Summed over the polar modes, α is 5.60, and with a mean phonon of 62 meV the length √(ħ/2mω) is 3.4 Å. The polaron is bound by 383 meV, and its mass is 64. With the band's anisotropy, the coupling is taken to add to the polaron's mass as α = 7.01 would in a round band. By direction and band, the masses run from about 2.8 to 14 or more, so one mass stands for them only roughly. The polaron's binding and mass count as no value, since so strongly coupled a carrier may well trap itself and hop, which a large polaron's model doesn't describe."]}, "run_times": {"this_property": ["Our DFT code, r²SCAN DFPT Γ-point phonons, permittivity and Born charges with their ground state (12 atoms, 4×4×4 k-mesh): 1.8 min on 16 vCPUs (AMD EPYC).", "Our DFT code, r²SCAN single point with band energies (12 atoms, 4×4×4 k-mesh, bands at 49 k-points): 11 s on 4 vCPUs (AMD EPYC).", "Together these used 29 vCPU-minutes."]}}